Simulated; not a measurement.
{"formula": "TiTe4", "space_group": "P4/mcc", "property": "band gap", "method": {"name": "HSE06, without phonons or spin–orbit coupling, but for the values that name the coupling", "program": "dft", "known_error": "In our tests HSE06 closed several narrow gaps, of up to 0.3 eV, and an optical one of 0.75 eV. A zero can also be false where the real crystal has a lower symmetry."}, "notes": ["The calculation keeps the crystal's symmetry, so it could miss a gap that needs orbitals or charges to order, or atoms to pair."], "structure": {"cell": {"a": 6.469, "c": 6.994}, "sites": [["Ti", "2a", 0, 0, 0.25], ["Te", "8m", 0.1408, 0.3251, 0]], "relaxed_in": "r²SCAN+rVV10", "starting_structure": "a calculated one, made by putting other elements into a structure from the Materials Project or the Crystallography Open Database and relaxing it with the learned potential PET-OMat"}, "values": {"band_gap_eV": 0.0, "band_gap_with_spin_orbit_eV": 0.0}, "ground_state": {"method": "r²SCAN+rVV10", "program": "dft", "energy_above_hull_meV_per_atom": 24, "band_gap_eV": 0.0, "band_gap_with_spin_orbit_eV": 0.0, "magnetic_order": "none"}, "notes_on_the_results": {"notes": ["When HSE06 is made self-consistent with spin–orbit coupling, there is still no gap."]}, "run_times": {"this_property": ["HSE06 single point with band energies (10 atoms, 54 k-points, bands at 9 k-points): 1.7 min on 16 vCPUs (AMD EPYC).", "HSE06 single point (10 atoms, 54 k-points): 30 s on 16 vCPUs (AMD EPYC).", "r²SCAN+SOC single point with band energies (10 atoms, 5×5×5 k-mesh, with a search for the band edges over many further k-points): 30 s on 16 vCPUs (AMD EPYC).", "HSE06+SOC single point with band energies (10 atoms, 54 k-points, bands at 2 k-points): 6.6 min on 32 vCPUs (AMD EPYC).", "r²SCAN single point, 2 runs (10 atoms): 9 s (36 k-points) and 29 s (320 k-points) on 4 vCPUs (AMD EPYC).", "r²SCAN single point with band energies (10 atoms, 150 k-points, bands at 98 k-points): 12 s on 16 vCPUs (AMD EPYC).", "Together these used 4.3 vCPU-hours."]}}